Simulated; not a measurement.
{"material": "amorphous SiO₂/largely crystalline HfO₂ with an oxide layer of 50% Lu and 50% Ti", "family": "dipole layers between amorphous silica and largely crystalline hafnia", "design": {"dopant": "Lu", "codopant": "Ti", "share": 50}, "added_cations_1e14_per_cm2": {"Lu": 3.63, "Ti": 3.63}, "method": "Learned potentials made this structure. NEP89 quenched the two films, and PET-MAD relaxed them, and then, with every mass set to 25 u, melted the middle of the stack at 5000 K, held it at 3200 K for 4.5 ps, cooled it to 1400 K in 9 ps and then to 100 K, and relaxed it. r²SCAN at 500 eV (PAW, Γ point, dipole correction) then relaxed it for up to 12 steps, towards 0.12 eV/Å. Atoms tagged 0 stayed where the potentials put them, and those tagged 2 moved as one body. The undoped stacks' and crystalline oxides' values were calculated beforehand in the DFT code, with the same PAW files. A threshold shift is the vacuum step of a blank, which is the same stack with a layer of HfO₂, less this stack's.", "check_against_measurements": "This method missed its check: for six elements, differences between mean shifts were 0.32 V off, where 0.25 was allowed and predicting no change gives 0.44. That supports a large change's direction, and not its size. The other quantities are unchecked. No measured shift was compared for Lu. Measured with Ti alone, in other stacks: about +0.25 V for 1 nm of its oxide (Maeng et al., Applied Physics Letters 96, 082905, 2010).", "limits": "There is no silicon channel, gate metal or fixed charge, and the layer was put at the interface by hand. The potentials have no explicit long-range electrostatics. PET-MAD's energies favour large dipoles more than r²SCAN's do, so it probably exaggerates differences between layers. The slab's free faces can set its gap. The melt's height is fixed by an assumed volume for each oxide, which the added thickness mostly repeats.", "note": "This is one small glass. Its step scatters from glass to glass by 0.6 to 1.2 V, depending on the layer, so only the mean of many is a prediction. A state's shares are as the DFT code divides it among the atoms, and another division would give other shares.", "zero_of_the_shifts": "The blank only adds HfO₂ to HfO₂, which should shift nothing, yet its vacuum step lies 0.26 ± 0.05 V from that of the stack with no layer, for an unknown cause. So the zero of these shifts is unsure by about that much, and those from the blank were mostly more negative than the measured ones. This layer's mean shift is negative from the blank and positive from the stack with no layer, so the calculation doesn't show which way it moves a threshold.", "threshold_shift_of_all_cells_V": {"mean": -0.128, "standard_error": 0.069, "cells": 127, "mean_from_the_stack_with_no_layer": 0.135}, "r2SCAN": {"vacuum_step_hafnia_less_silica_eV": -0.02, "slab_gap_eV": 2.894, "highest_filled_state_shares": {"Si": 0.0, "O": 0.96, "Hf": 0.04, "Lu": 0.0, "Ti": 0.0}, "lowest_empty_state_shares": {"Si": 0.01, "O": 0.21, "Hf": 0.05, "Lu": 0.0, "Ti": 0.71}, "threshold_shift_V": -1.507, "largest_force_left_eV_per_angstrom": 0.087, "dopants": {"Lu": {"effective_coordination_number": 5.09, "oxygen_bond_angstrom": 2.199, "share_of_its_oxygens_on_Si": 0.4, "share_of_its_oxygens_on_Hf": 0.53}, "Ti": {"effective_coordination_number": 4.58, "oxygen_bond_angstrom": 1.883, "share_of_its_oxygens_on_Si": 0.06, "share_of_its_oxygens_on_Hf": 0.78}}, "Si_O_Si_bridges": 45, "oxygens_on_one_Si": 6, "O_O_bonds": 0}, "structure_from_the_learned_potentials": {"cell_angstrom": [10.5, 10.5, 29.0], "elements": "Si Si O O Si O Si O Si Si O O O O O O Si O O Si O O Si O O O O O Si O O O O Si O O Si Si O O Si O Si Si O O Si Si O O O O O O Si O O O O O O O Si O O Si O Si Si O O Si O O O Hf Hf O Hf Hf O Hf Hf O O O O O O Hf O O O O O O O O O Hf Hf O O O Hf Hf O O O Hf O O O O Hf O Hf O O Hf Hf O Hf Hf Hf Hf O O O O O Hf O Hf O O O O O Hf O O O Hf O O Lu O O Lu O Ti O Ti O O O Ti O O O O Ti Lu O Lu", "tags": "1010111100011110001000011011000000011001111000111010100111000110000100011122122211121221221112212221211211121222212111221211212111222211212111221111111111111111111111", "positions_angstrom": [[0.877, 4.018, 12.094], [3.743, 7.962, 6.268], [9.49, 6.83, 10.529], [6.683, 7.696, 8.163], [9.415, 6.478, 12.11], [1.257, 7.837, 9.594], [6.497, 9.84, 12.036], [2.706, 5.619, 9.318], [7.82, 4.75, 7.321], [2.595, 2.684, 7.598], [5.491, 1.182, 6.435], [10.241, 0.106, 13.249], [5.086, 5.686, 12.626], [5.588, 0.432, 12.957], [5.994, 9.85, 10.494], [7.615, 5.301, 8.84], [2.109, 6.927, 8.578], [10.08, 1.79, 8.434], [6.202, 6.77, 10.568], [6.416, 6.373, 9.048], [4.412, 10.348, 8.397], [3.906, 3.559, 7.917], [4.159, 0.345, 6.86], [8.029, 10.391, 12.045], [6.203, 8.329, 12.625], [9.396, 4.462, 7.158], [4.606, 3.012, 12.774], [4.438, 1.346, 10.706], [6.806, 7.455, 6.552], [1.114, 6.364, 7.446], [6.284, 1.548, 8.931], [2.072, 2.208, 9.034], [2.573, 7.153, 5.416], [4.028, 4.717, 9.038], [5.128, 5.672, 8.385], [0.6, 3.549, 10.564], [10.148, 8.076, 9.694], [6.64, 1.864, 7.366], [7.368, 5.939, 6.296], [2.464, 4.513, 12.26], [0.823, 7.494, 14.368], [10.138, 5.062, 12.425], [9.672, 0.013, 11.739], [9.496, 8.738, 6.624], [3.752, 9.564, 5.968], [1.523, 3.654, 6.924], [4.345, 1.442, 12.319], [0.552, 2.142, 9.712], [4.476, 4.231, 10.504], [0.493, 5.216, 5.228], [7.847, 6.319, 12.571], [6.892, 3.44, 7.089], [0.424, 3.007, 13.301], [9.544, 8.254, 8.185], [1.056, 6.641, 5.854], [9.906, 9.295, 10.698], [10.2, 7.569, 15.597], [1.55, 8.917, 14.413], [3.296, 7.754, 7.833], [2.926, 1.389, 6.707], [8.011, 1.134, 6.968], [10.438, 1.192, 10.891], [4.13, 4.412, 12.077], [10.473, 7.84, 5.671], [5.292, 7.533, 5.936], [9.605, 1.288, 6.94], [10.063, 10.273, 6.558], [5.263, 0.501, 9.614], [0.107, 3.94, 6.22], [7.954, 8.522, 6.081], [10.096, 2.412, 5.832], [6.305, 6.742, 12.169], [9.288, 1.947, 15.595], [0.164, 4.893, 15.478], [1.977, 4.061, 21.954], [8.696, 0.56, 23.336], [3.689, 2.479, 16.834], [4.695, 7.566, 21.761], [3.45, 0.562, 23.346], [6.111, 2.312, 22.236], [2.006, 6.386, 14.602], [7.419, 0.598, 19.387], [1.207, 4.069, 19.186], [9.947, 4.064, 21.75], [1.188, 5.832, 20.155], [9.946, 0.563, 21.754], [4.746, 2.315, 23.712], [0.744, 2.875, 17.552], [4.696, 0.566, 21.758], [0.863, 5.812, 22.236], [0.675, 0.355, 18.44], [3.37, 9.328, 20.058], [8.731, 2.046, 18.691], [9.945, 7.563, 21.751], [1.976, 7.564, 21.956], [6.137, 9.33, 20.06], [9.994, 2.315, 23.71], [7.554, 9.313, 23.76], [7.553, 5.808, 23.765], [4.645, 9.399, 18.506], [6.111, 9.312, 22.238], [1.239, 2.299, 20.171], [3.472, 0.751, 18.17], [2.303, 2.312, 23.772], [9.205, 3.666, 14.672], [7.245, 7.631, 19.539], [3.249, 3.52, 18.773], [2.304, 9.313, 23.771], [6.599, 4.21, 18.071], [3.448, 7.562, 23.348], [7.225, 0.562, 21.945], [4.696, 4.069, 21.761], [1.976, 0.562, 21.958], [0.925, 9.287, 20.158], [0.863, 2.312, 22.24], [6.226, 0.243, 17.872], [4.693, 4.908, 18.806], [8.41, 4.804, 16.256], [9.995, 9.308, 23.71], [8.7, 7.558, 23.337], [7.876, 3.874, 19.544], [7.552, 2.31, 23.759], [2.161, 0.491, 19.75], [2.112, 7.583, 19.515], [0.862, 9.311, 22.239], [6.411, 4.42, 15.967], [7.226, 4.062, 21.946], [8.568, 9.299, 19.763], [4.917, 9.104, 16.265], [4.339, 4.705, 16.791], [7.222, 7.56, 21.952], [3.448, 4.062, 23.347], [9.994, 5.809, 23.708], [8.699, 4.059, 23.335], [0.239, 7.663, 18.319], [8.152, 7.312, 17.683], [4.745, 5.813, 23.722], [9.14, 10.168, 17.319], [2.302, 5.813, 23.767], [9.821, 6.071, 17.151], [10.32, 7.471, 13.041], [3.722, 6.399, 19.418], [4.747, 9.315, 23.717], [6.108, 5.81, 22.244], [2.844, 8.445, 17.799], [3.622, 0.885, 15.49], [2.639, 9.594, 16.075], [6.267, 6.448, 15.536], [0.815, 0.409, 15.958], [1.511, 1.379, 14.155], [7.402, 9.3, 15.352], [10.061, 9.3, 18.697], [5.765, 7.672, 18.176], [10.144, 1.513, 17.284], [2.918, 0.947, 12.747], [2.448, 3.261, 15.418], [5.568, 2.476, 16.193], [1.949, 4.993, 15.821], [6.655, 5.718, 20.064], [6.602, 2.306, 20.117], [1.464, 5.491, 17.519], [7.293, 3.682, 14.304], [6.561, 7.946, 16.381], [5.839, 0.407, 15.556], [9.568, 4.771, 18.814], [9.576, 9.73, 15.201]]}, "structure_after_r2SCAN": {"cell_angstrom": [10.5, 10.5, 29.0], "elements": "Si Si O O Si O Si O Si Si O O O O O O Si O O Si O O Si O O O O O Si O O O O Si O O Si Si O O Si O Si Si O O Si Si O O O O O O Si O O O O O O O Si O O Si O Si Si O O Si O O O Hf Hf O Hf Hf O Hf Hf O O O O O O Hf O O O O O O O O O Hf Hf O O O Hf Hf O O O Hf O O O O Hf O Hf O O Hf Hf O Hf Hf Hf Hf O O O O O Hf O Hf O O O O O Hf O O O Hf O O Lu O O Lu O Ti O Ti O O O Ti O O O O Ti Lu O Lu", "tags": "1010111100011110001000011011000000011001111000111010100111000110000100011122122211121221221112212221211211121222212111221211212111222211212111221111111111111111111111", "positions_angstrom": [[0.891, 4.032, 11.996], [3.743, 7.962, 6.268], [9.448, 6.836, 10.473], [6.683, 7.696, 8.163], [9.405, 6.46, 12.048], [1.259, 7.826, 9.598], [6.522, 9.816, 11.986], [2.708, 5.619, 9.313], [7.82, 4.75, 7.321], [2.595, 2.684, 7.598], [5.491, 1.182, 6.435], [10.294, 0.089, 13.166], [5.085, 5.66, 12.604], [5.621, 0.425, 12.882], [6.016, 9.822, 10.447], [7.615, 5.301, 8.84], [2.109, 6.927, 8.578], [10.08, 1.79, 8.434], [6.199, 6.757, 10.566], [6.416, 6.373, 9.048], [4.412, 10.348, 8.397], [3.906, 3.559, 7.917], [4.159, 0.345, 6.86], [8.049, 10.375, 11.994], [6.202, 8.32, 12.588], [9.396, 4.462, 7.158], [4.582, 2.985, 12.75], [4.463, 1.352, 10.672], [6.806, 7.455, 6.552], [1.114, 6.364, 7.446], [6.284, 1.548, 8.931], [2.072, 2.208, 9.034], [2.573, 7.153, 5.416], [4.028, 4.717, 9.038], [5.128, 5.672, 8.385], [0.574, 3.602, 10.464], [10.152, 8.074, 9.68], [6.64, 1.864, 7.366], [7.368, 5.939, 6.296], [2.472, 4.509, 12.16], [0.929, 7.436, 14.176], [10.134, 5.045, 12.349], [9.689, 0.02, 11.686], [9.496, 8.738, 6.624], [3.752, 9.564, 5.968], [1.523, 3.654, 6.924], [4.356, 1.417, 12.281], [0.55, 2.161, 9.691], [4.504, 4.206, 10.48], [0.493, 5.216, 5.228], [7.855, 6.314, 12.543], [6.892, 3.44, 7.089], [0.473, 2.969, 13.148], [9.544, 8.254, 8.185], [1.056, 6.641, 5.854], [9.93, 9.328, 10.63], [10.346, 7.492, 15.43], [1.669, 8.845, 14.189], [3.296, 7.754, 7.833], [2.926, 1.389, 6.707], [8.011, 1.134, 6.968], [10.428, 1.231, 10.867], [4.138, 4.391, 12.043], [10.473, 7.84, 5.671], [5.292, 7.533, 5.936], [9.605, 1.288, 6.94], [10.063, 10.273, 6.558], [5.277, 0.49, 9.604], [0.107, 3.94, 6.22], [7.954, 8.522, 6.081], [10.096, 2.412, 5.832], [6.303, 6.723, 12.167], [9.418, 1.88, 15.418], [0.255, 4.811, 15.275], [2.143, 3.956, 21.691], [8.862, 0.455, 23.073], [3.812, 2.42, 16.627], [4.861, 7.461, 21.497], [3.616, 0.457, 23.082], [6.276, 2.207, 21.972], [2.086, 6.304, 14.354], [7.577, 0.486, 19.148], [1.349, 3.962, 18.956], [10.113, 3.959, 21.487], [1.342, 5.729, 19.898], [10.112, 0.458, 21.49], [4.912, 2.21, 23.449], [0.908, 2.781, 17.312], [4.861, 0.461, 21.495], [1.029, 5.707, 21.972], [0.809, 0.259, 18.228], [3.53, 9.229, 19.812], [8.891, 1.954, 18.486], [10.11, 7.458, 21.488], [2.142, 7.459, 21.692], [6.287, 9.244, 19.806], [10.16, 2.21, 23.447], [7.72, 9.208, 23.496], [7.719, 5.703, 23.502], [4.785, 9.318, 18.267], [6.276, 9.207, 21.974], [1.385, 2.192, 19.918], [3.62, 0.673, 17.945], [2.469, 2.208, 23.508], [9.269, 3.585, 14.484], [7.377, 7.534, 19.288], [3.382, 3.429, 18.558], [2.47, 9.208, 23.507], [6.763, 4.129, 17.848], [3.614, 7.457, 23.084], [7.391, 0.457, 21.681], [4.862, 3.965, 21.497], [2.141, 0.457, 21.694], [1.091, 9.177, 19.905], [1.029, 2.207, 21.976], [6.377, 0.148, 17.636], [4.856, 4.792, 18.626], [8.502, 4.744, 16.021], [10.161, 9.204, 23.447], [8.865, 7.454, 23.074], [8.02, 3.77, 19.328], [7.718, 2.205, 23.496], [2.315, 0.394, 19.511], [2.266, 7.47, 19.267], [1.028, 9.206, 21.976], [6.511, 4.342, 15.764], [7.392, 3.957, 21.682], [8.715, 9.178, 19.544], [5.039, 9.026, 16.028], [4.496, 4.606, 16.6], [7.388, 7.455, 21.689], [3.614, 3.957, 23.083], [10.16, 5.705, 23.444], [8.864, 3.955, 23.072], [0.359, 7.548, 18.115], [8.269, 7.214, 17.437], [4.911, 5.708, 23.459], [9.244, 10.099, 17.144], [2.468, 5.708, 23.503], [9.94, 5.971, 16.948], [10.355, 7.465, 12.904], [3.89, 6.305, 19.154], [4.913, 9.21, 23.453], [6.274, 5.705, 21.98], [2.97, 8.346, 17.557], [3.743, 0.83, 15.292], [2.784, 9.505, 15.843], [6.364, 6.376, 15.281], [0.932, 0.294, 15.786], [1.566, 1.375, 14.061], [7.523, 9.223, 15.14], [10.216, 9.196, 18.495], [5.9, 7.595, 17.926], [10.276, 1.428, 17.095], [2.931, 0.868, 12.638], [2.571, 3.199, 15.195], [5.698, 2.397, 16.013], [2.03, 4.916, 15.59], [6.781, 5.622, 19.815], [6.746, 2.197, 19.857], [1.592, 5.414, 17.286], [7.365, 3.569, 14.094], [6.68, 7.856, 16.147], [5.968, 0.344, 15.383], [9.706, 4.661, 18.57], [9.684, 9.622, 15.062]]}, "run_times": ["melt and quench of 2 cells with the learned potential PET-MAD, 64 runs (166 atoms): 2,174 to 5,168 s each on 4 vCPUs (AMD EPYC, Intel Xeon).", "r²SCAN relaxation, 128 runs (166 atoms): 127 to 1,199 s each on 16 vCPUs (AMD EPYC, Intel Xeon).", "HSE06 single point, 3 runs (166 atoms): 508 to 997 s each on 16 vCPUs (AMD EPYC, Intel Xeon)."]}